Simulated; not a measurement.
{"formula": "YTi", "space_group": "Pbcm", "property": "magnetic ground state among collinear orders", "method": {"name": "r²SCAN", "program": "dft", "known_error": "On metals with no moment on V to Ni or in an f shell in our tests, it told rightly whether a magnet has a net moment or is an antiferromagnet in 4 of 7, gave moments to 7 of 18 that have no magnetic order, and made weak magnets' moments several times too large. Its competing phases and elements may have used any of our builds. Put on one zero, their energies agreed within 0.13 meV per atom in nine of ten, but about one magnetic run in fifty ended in another state."}, "notes": ["The moments are spins alone, and a site's is that within a sphere whose radius is about 0.4 of its atom's shortest bond.", "r²SCAN can give a metal moments that are too large, or that the real one lacks, and can choose the wrong order."], "caution": "Some of these results are doubtful; see the notes after them.", "values": {"magnetic_order": "antiferromagnetic", "kind_of_order_is_decided_in_this_method": true, "net_moment_μB_per_formula_unit": 0.0, "site_moments_μB": {"Y": [0.05, -0.05], "Ti": [0.9, -0.9]}, "list_of_orders": [{"order": "the ground state's order (spins opposed in half of the Ti–Ti pairs at 2.83 Å and half at 5.15 Å)", "energy_meV_per_magnetic_atom": -32}, {"order": "spins opposed in half of the Ti–Ti pairs at 2.83 Å and none at 5.15 Å (0.5 μB on Ti)", "energy_meV_per_magnetic_atom": -6.5}, {"order": "no moments", "energy_meV_per_magnetic_atom": 0}]}, "structure": {"cell": {"a": 8.022, "b": 5.122, "c": 5.003}, "sites": [["Y", "4d", 0.1775, 0.0127, 0.25], ["Ti", "4d", 0.4264, 0.5649, 0.25]], "relaxed_in": "r²SCAN", "starting_structure": "a calculated one from the Open Quantum Materials Database"}, "ground_state": {"method": "r²SCAN", "program": "dft", "energy_above_hull_meV_per_atom": 94}, "notes_on_the_results": {"notes": ["By their coarse meshes of k-points, the list's energies can be several meV off.", "Spins are parallel out to 2.82 Å, and opposed in all of the Ti–Ti pairs at 2.85 Å and in all at 3.14 Å. The spins form alternating (001) layers, 2.5 Å apart.", "This is the lowest state found from nine collinear starts. The list's distances and energies, per Ti, are from rougher runs with fewer k-points, on the structure relaxed from parallel spins. With the two compared states relaxed and with the full k-points, this state lies 41 meV per Ti below the state without moments."]}}